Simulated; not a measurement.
{"material": "Pa-3 CoS₂(100) on R-3m Bi(0001)", "family": "joints between two conductors", "design": {"substrate": "Bi", "film": "CoS2", "fit": 1}, "method": "One abrupt interface between two stoichiometric slabs in vacuum, at 0 K, with the film strained to the substrate. Indices are on the axes of each space group's standard setting. Each crystal was relaxed beforehand in r²SCAN+rVV10 in VASP. The learned potential PET-MAD ranked its faces and endings, and with D3 chose the arrangement, and but for magnetic metals and some other magnets set the film's thinning and inner displacements and each slab's far face, which DFT holds as they are. r²SCAN+rVV10 in our DFT code (PAW, 480 eV, dipole correction) relaxed up to 6 Å on each side of the interface, and the same atoms of each slab alone, for up to three pairs of endings. The values are those of the pair with the highest work of separation less the cost of its two cuts, which is the potential's less what the bare slabs gain in DFT.", "check_against_measurements": {"summary": "The works were compared with published values for 30 pairs. The 6 pairs of solid elements, whose values rest on estimated surface energies, were 0.27 J/m² off (root mean square), but the 24 of a metal on a carbide, nitride or boride, mostly measured as liquid drops and then raised by 28% (the median by which the solid metals' calculated surface energies exceed their liquids' measured surface tensions), were 1.3 J/m² too high on average, and their differences hardly beat predicting none (1.15 against 1.26 J/m²). The work functions of 41 faces, nearly all of elements, were 0.31 eV off, and 0.11 eV too low on average. Works between other compounds, and the distance, are unchecked. About a fifth of the library was added after this comparison: most of its magnets, ordered alloys and semimetals, every crystal of over 24 atoms, and those with Pr, Nd or a noble gas.", "properties": {"work of separation": {"bar": "missed, with an error in a change of 1.18 J/m², against a bar of 0.45 and 1.44 for predicting no change", "least_change_taken_as_resolved": "1.45 J/m²"}, "contact potential": {"bar": "missed, with an error in a change of 0.41 eV, against a bar of 0.30 and 0.82 for predicting no change", "least_change_taken_as_resolved": "0.45 eV"}}}, "warnings": ["r²SCAN often makes a magnetic metal's moments too large, as it may CoS₂'s.", "Nothing tests how far the two crystals would react in time, or whether this interface could be grown. Other faces, endings or oxygen contents can give very different values."], "caution": "Some of these results are doubtful; see the notes after them.", "substrate": {"formula": "Bi", "space_group": "R-3m", "lattice_lengths_A": [4.524, 4.524, 12.052], "face": "(0001)", "cells_in_the_ending": 1, "outer_planes_before_relaxing": "Bi, Bi at 1.6 Å", "bare_work_function_eV": 4.13}, "film": {"formula": "CoS2", "space_group": "Pa-3", "lattice_lengths_A": [5.504, 5.504, 5.504], "face": "(100)", "cells_in_the_ending": 1, "outer_planes_before_relaxing": "S₂, Co₂ at 0.6 Å, S₂ at 1.2 Å, S₂ at 2.8 Å", "on_the_relaxed_bare_face": "each element's outermost atom lies at a depth of 0.0 Å for S and 0.7 Å for Co", "note": "The lattice lengths are the unstrained crystal's, and the bare levels the strained film's.", "bare_work_function_eV": 4.68}, "fit": "3 cells of CoS₂(100) on 5 of Bi(0001), with [011] along [10-10], in 88.6 Å² and 120 atoms; the film is strained by +0.7% and −3.1% in the plane and +1.4% along its normal", "values": {"work_of_separation_J_per_m2": 0.46, "shortest_distance_across_A": 3.04, "contact_potential_eV": 0.55}, "standard_errors": {}, "definitions": {"work_of_separation_J_per_m2": "The energy to part the interface into two relaxed slabs, with the film still strained.", "shortest_distance_across_A": "The shortest distance between an atom of the substrate and one of the film.", "contact_potential_eV": "The film's work function less the substrate's, on the bare faces that join."}, "search": ["the learned potential PET-MAD, with D3's dispersion, relaxed 32 placings, and has a work of separation of 0.56 J/m² for this one", "Bi ends, before relaxing and in one cell of its face, in Bi, Bi at 1.6 Å", "CoS₂ ends, before relaxing and in one cell of its face, in S₂, Co₂ at 0.6 Å, S₂ at 1.2 Å, S₂ at 2.8 Å", "the potential has no spin, and was given Ni in place of Co", "in the search, magnetic CoS₂ kept its bulk's structure throughout"], "other_endings": [], "bonding": "shortest distance across 3.04 Å (S–Bi, the film's atom first); contacts within 1.17 times their covalent radii and 0.7 Å of both atoms' shortest: Co–Bi 1.1 per nm² at 3.15 Å", "magnetism": ["bulk CoS₂ is ferromagnetic, with 1.0 µB on Co and 1.0 µB for each formula unit, which came lowest from 6 collinear starts in VASP's r²SCAN before it was relaxed, by 59 meV for each magnetic atom; longer and non-collinear orders weren't tried, and the real crystal's may differ", "in our DFT code's spheres, which differ from VASP's, its magnetic atoms nearest the interface have 0.9 to 1.0 µB on Co, against 1.0 µB on Co at the bare face; inside the slab they have 1.0 µB on Co", "with spins started as in the bulk, the joined cell has 30.0 µB, and its parts 30.0"], "moments_of_the_structures_atoms_bohr_magnetons": [0.02, -0.01, 0.03, -0.02, 0.06, -0.05, 0.02, -0.01, 0.02, -0.02, 0.07, -0.03, 0.02, -0.01, 0.04, -0.02, 0.03, -0.04, 0.02, -0.01, 0.03, -0.02, 0.05, -0.05, 0.02, -0.01, 0.04, -0.02, 0.06, -0.04, -0.04, -0.04, 1.07, 1.08, -0.03, -0.03, 0.01, 0.02, 0.98, 0.95, -0.02, -0.01, -0.01, -0.01, 1.0, 1.02, -0.0, -0.01, -0.02, -0.01, 1.0, 1.02, 0.0, 0.01, -0.03, -0.03, 0.98, 0.93, -0.03, -0.03, -0.04, -0.04, 1.07, 1.08, -0.03, -0.03, 0.01, 0.01, 0.98, 0.95, -0.02, -0.01, -0.01, -0.01, 1.0, 1.02, -0.0, -0.0, -0.02, -0.01, 1.02, 1.01, 0.01, 0.01, -0.02, -0.03, 0.94, 1.04, -0.03, -0.03, -0.04, -0.04, 1.07, 1.08, -0.03, -0.03, 0.01, 0.01, 0.98, 0.95, -0.02, -0.01, -0.01, -0.01, 0.98, 1.02, 0.0, -0.01, -0.02, -0.01, 1.01, 1.03, 0.0, 0.01, -0.02, -0.03, 1.04, 0.91, -0.03, -0.03], "structure": {"cell_A": [[0.0, 7.835, 0.0], [-11.309, -3.918, 0.0], [0.0, 0.0, 38.4]], "symbols": "Bi Bi Bi Bi Bi Bi Bi Bi Bi Bi Bi Bi Bi Bi Bi Bi Bi Bi Bi Bi Bi Bi Bi Bi Bi Bi Bi Bi Bi Bi S S Co Co S S S S Co Co S S S S Co Co S S S S Co Co S S S S Co Co S S S S Co Co S S S S Co Co S S S S Co Co S S S S Co Co S S S S Co Co S S S S Co Co S S S S Co Co S S S S Co Co S S S S Co Co S S S S Co Co S S", "substrate_atoms": 30, "positions_from_the_learned_potential_A": [[-9.05, 2.62, 6.87], [-6.79, 3.92, 8.47], [-6.79, 1.3, 11.02], [-9.05, 2.61, 12.61], [-4.62, -0.08, 15.08], [-6.83, 1.24, 16.81], [-4.53, 2.62, 6.87], [-2.27, 3.92, 8.47], [-2.26, 1.3, 11.02], [-4.53, 2.61, 12.61], [-11.23, -3.89, 15.1], [-2.3, 1.32, 16.47], [-6.79, -1.3, 6.87], [-4.53, 0.01, 8.47], [-4.53, 5.22, 11.02], [-6.79, -1.31, 12.62], [-2.22, 3.95, 14.95], [-4.44, 5.13, 16.65], [-0.01, 2.62, 6.87], [-9.05, 0.01, 8.47], [-9.05, -2.61, 11.02], [-0.0, 2.61, 12.6], [-6.81, 3.86, 15.18], [-8.99, -2.57, 16.8], [-2.27, 6.53, 6.87], [-0.01, 0.01, 8.47], [-0.0, 5.22, 11.02], [-2.26, 6.54, 12.61], [-9.07, 0.02, 15.17], [-0.1, 5.27, 16.7], [-7.17, -1.04, 31.53], [-10.11, -1.9, 31.53], [-8.23, 0.92, 30.92], [-8.23, 4.84, 30.92], [-9.29, 2.88, 30.31], [-6.34, 3.74, 30.31], [-8.23, -2.14, 28.74], [-11.17, -3.0, 28.74], [-6.34, 2.88, 28.13], [-10.11, 2.88, 28.13], [-8.23, 3.98, 27.52], [-5.29, 4.84, 27.52], [-7.17, -1.04, 25.95], [-10.11, -1.9, 25.95], [-8.23, 0.92, 25.34], [-8.23, 4.84, 25.34], [-9.29, 2.88, 24.73], [-6.34, 3.74, 24.73], [-8.23, -2.14, 23.16], [-11.17, -3.0, 23.16], [-6.34, 2.88, 22.55], [-10.11, 2.88, 22.55], [-8.23, 3.98, 21.94], [-5.29, 4.84, 21.94], [-7.17, -1.04, 20.37], [-10.11, -1.9, 20.37], [-8.23, 0.92, 19.76], [-8.23, 4.84, 19.76], [-9.29, 2.88, 19.15], [-6.34, 3.74, 19.15], [-3.4, 2.88, 31.53], [-6.34, 2.02, 31.53], [-4.46, 4.84, 30.92], [-4.46, 0.92, 30.92], [-5.52, -1.04, 30.31], [-2.57, -0.18, 30.31], [-4.46, 1.78, 28.74], [-7.4, 0.92, 28.74], [-2.57, 6.8, 28.13], [-6.34, -1.04, 28.13], [-4.46, 0.06, 27.52], [-1.52, 0.92, 27.52], [-3.4, 2.88, 25.95], [-6.34, 2.02, 25.95], [-4.46, 4.84, 25.34], [-4.46, 0.92, 25.34], [-5.52, -1.04, 24.73], [-2.57, -0.18, 24.73], [-4.46, 1.78, 23.16], [-7.4, 0.92, 23.16], [-2.57, 6.8, 22.55], [-6.34, -1.04, 22.55], [-4.46, 0.06, 21.94], [-1.52, 0.92, 21.94], [-3.4, 2.88, 20.37], [-6.34, 2.02, 20.37], [-4.46, 4.84, 19.76], [-4.46, 0.92, 19.76], [-5.52, -1.04, 19.15], [-2.57, -0.18, 19.15], [-10.94, 2.88, 31.53], [-2.57, 5.94, 31.53], [-0.69, 0.92, 30.92], [-0.69, 4.84, 30.92], [-1.75, 2.88, 30.31], [-10.11, -0.18, 30.31], [-0.69, 5.7, 28.74], [-3.63, 4.84, 28.74], [-10.11, -1.04, 28.13], [-2.57, 2.88, 28.13], [-0.69, 3.98, 27.52], [-9.06, 0.92, 27.52], [-10.94, 2.88, 25.95], [-2.57, 5.94, 25.95], [-0.69, 0.92, 25.34], [-0.69, 4.84, 25.34], [-1.75, 2.88, 24.73], [-10.11, -0.18, 24.73], [-0.69, 5.7, 23.16], [-3.63, 4.84, 23.16], [-10.11, -1.04, 22.55], [-2.57, 2.88, 22.55], [-0.69, 3.98, 21.94], [-9.06, 0.92, 21.94], [-10.94, 2.88, 20.37], [-2.57, 5.94, 20.37], [-0.69, 0.92, 19.76], [-0.69, 4.84, 19.76], [-1.75, 2.88, 19.15], [-10.11, -0.18, 19.15]], "relaxed_positions_A": [[-9.05, 2.62, 6.87], [-6.79, 3.92, 8.47], [-6.79, 1.3, 11.02], [-9.05, 2.61, 12.63], [-4.63, -0.09, 15.01], [-6.8, 1.25, 16.76], [-4.53, 2.62, 6.87], [-2.27, 3.92, 8.47], [-2.26, 1.3, 11.02], [-4.54, 2.6, 12.62], [-11.23, -3.86, 15.11], [-2.36, 1.35, 16.44], [-6.79, -1.3, 6.87], [-4.53, 0.01, 8.47], [-4.53, 5.22, 11.02], [-6.8, -1.32, 12.63], [-2.2, 3.96, 14.88], [-4.4, 5.13, 16.62], [-0.01, 2.62, 6.87], [-9.05, 0.01, 8.47], [-9.05, -2.61, 11.02], [0.01, 2.6, 12.61], [-6.8, 3.88, 15.15], [-8.97, -2.54, 16.8], [-2.27, 6.53, 6.87], [-0.01, 0.01, 8.47], [-0.0, 5.22, 11.02], [-2.26, 6.54, 12.62], [-9.07, 0.04, 15.13], [-0.1, 5.27, 16.68], [-7.16, -1.04, 31.57], [-10.1, -1.9, 31.57], [-8.21, 0.92, 30.96], [-8.21, 4.84, 30.96], [-9.27, 2.88, 30.34], [-6.33, 3.74, 30.34], [-8.21, -2.14, 28.78], [-11.16, -3.0, 28.78], [-6.33, 2.88, 28.17], [-10.1, 2.88, 28.17], [-8.21, 3.98, 27.55], [-5.27, 4.84, 27.55], [-7.16, -1.04, 25.99], [-10.1, -1.9, 25.99], [-8.21, 0.92, 25.38], [-8.21, 4.84, 25.38], [-9.27, 2.88, 24.76], [-6.33, 3.74, 24.76], [-8.22, -2.14, 23.18], [-11.15, -3.01, 23.19], [-6.35, 2.86, 22.57], [-10.12, 2.87, 22.57], [-8.23, 3.95, 21.98], [-5.31, 4.83, 21.98], [-7.22, -1.05, 20.29], [-10.11, -1.95, 20.33], [-8.26, 0.92, 19.84], [-8.23, 4.79, 19.82], [-9.22, 2.86, 19.14], [-6.34, 3.8, 19.15], [-3.39, 2.88, 31.57], [-6.33, 2.02, 31.57], [-4.44, 4.84, 30.96], [-4.44, 0.92, 30.96], [-5.5, -1.04, 30.34], [-2.56, -0.18, 30.34], [-4.44, 1.78, 28.78], [-7.39, 0.92, 28.78], [-2.56, 6.79, 28.17], [-6.33, -1.04, 28.17], [-4.44, 0.06, 27.55], [-1.5, 0.92, 27.55], [-3.39, 2.88, 25.99], [-6.33, 2.02, 25.99], [-4.44, 4.84, 25.38], [-4.44, 0.92, 25.38], [-5.5, -1.04, 24.76], [-2.56, -0.18, 24.76], [-4.46, 1.78, 23.18], [-7.38, 0.91, 23.18], [-2.58, 6.78, 22.56], [-6.36, -1.05, 22.57], [-4.46, 0.03, 21.98], [-1.55, 0.91, 21.99], [-3.44, 2.87, 20.24], [-6.35, 1.99, 20.32], [-4.5, 4.84, 19.81], [-4.44, 0.87, 19.83], [-5.46, -1.02, 19.15], [-2.54, -0.14, 19.09], [-10.93, 2.88, 31.57], [-2.56, 5.93, 31.57], [-0.67, 0.92, 30.96], [-0.67, 4.84, 30.96], [-1.73, 2.88, 30.34], [-10.1, -0.18, 30.34], [-0.67, 5.69, 28.78], [-3.62, 4.84, 28.78], [-10.1, -1.04, 28.17], [-2.56, 2.88, 28.17], [-0.67, 3.98, 27.55], [-9.04, 0.92, 27.55], [-10.93, 2.88, 25.99], [-2.56, 5.93, 25.99], [-0.67, 0.92, 25.38], [-0.67, 4.84, 25.38], [-1.73, 2.88, 24.76], [-10.1, -0.18, 24.76], [-0.69, 5.7, 23.18], [-3.61, 4.83, 23.18], [-10.12, -1.06, 22.58], [-2.59, 2.87, 22.57], [-0.7, 3.95, 21.99], [-9.09, 0.91, 21.99], [-10.98, 2.86, 20.28], [-2.58, 5.88, 20.29], [-0.72, 0.92, 19.86], [-0.66, 4.79, 19.84], [-1.63, 2.9, 19.16], [-10.08, -0.14, 19.15]], "largest_force_eV_per_A": 0.058}, "notes_on_the_results": {"warnings": ["Bi has few states at its Fermi level, which its faces, strain or doping can therefore move, and it's calculated without spin–orbit coupling."]}, "run_times": ["structure search with the learned potential PET-MAD and D3 (120 atoms): 150 s on 16 vCPUs (AMD EPYC).", "r²SCAN+rVV10 relaxation of a slab in our DFT code, 3 runs (30 to 120 atoms): 55 to 992 s each on 16 vCPUs (Intel Xeon).", "r²SCAN+rVV10 single point of a slab in our DFT code, 2 runs (90 to 120 atoms): 137 to 437 s each on 60 vCPUs (Intel Xeon).", "r²SCAN+rVV10 single point of a slab in our DFT code (30 atoms): 56 s on 16 vCPUs (Intel Xeon)."]}